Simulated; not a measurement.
{"formula": "CaLaO2(O2)", "space_group": "Cm", "property": "refractive index and optical absorption", "method": {"name": "r²SCAN by independent particles, moved to HSE06's gap, without excitons, local fields, phonons or spin–orbit coupling", "program": "dft", "known_error": "We have no test on magnets, and in our tests on 54 other crystals with direct gaps over 1.2 eV, it missed the refractive index measured below the gap by 3% on average."}, "notes": ["The onsets share the error of HSE06's gap. We have no test on such magnets, and in our tests on 44 magnetic insulators of 3d metals HSE06 missed the measured gap by 0.7 eV on average.", "Coordinates of k are in the reciprocal axes of the conventional cell.", "The remaining notes are on the crystal's structure and ground state.", "Where the moments lie on non-metals, the gap in r²SCAN can be far narrower than a hybrid functional's.", "r²SCAN can choose the wrong magnetic order, or give one to a crystal that really has none."], "caution": "Some of these results are doubtful; see the notes after them.", "values": {"refractive_index_at_long_wavelengths": 2.01, "electronic_permittivity": 4.03, "refractive_index_at_589_nm": 2.82, "refractive_index_at_589_nm_by_polarisation": {"at 40° from a": 2.71, "along b": 2.83, "at 31° from c": 2.95}, "birefringence_at_long_wavelengths": 0.162, "birefringence_at_589_nm": 0.245, "abbe_number": null, "onset_of_direct_absorption_at_1_per_μm_eV": 1.96, "onset_above_band_gap_eV": 0.27, "onset_of_direct_absorption_at_10_per_μm_eV": 2.08, "direct_absorption_at_589_nm_per_μm": 15, "efficiency_of_an_ideal_solar_cell_0.5_μm_thick_by_direct_absorption_percent": 19.5}, "structure": {"cell": {"a": 6.742, "b": 4.083, "c": 6.808, "beta": 99.55}, "sites": [["Ca", "2a", 0, 0, 0], ["La", "2a", 0.4094, 0, 0.4106], ["O", "2a", 0.0583, 0, 0.3538], ["O", "2a", 0.3554, 0, 0.0703], ["O", "2a", 0.6541, 0, 0.7702], ["O", "2a", 0.7945, 0, 0.6524]], "relaxed_in": "r²SCAN", "starting_structure": "a calculated one from the Alexandria database"}, "ground_state": {"method": "r²SCAN", "program": "dft", "energy_above_hull_meV_per_atom": 113, "magnetic_order": "ferromagnetic", "kind_of_order_is_decided_in_this_method": false}, "notes_on_the_results": {"notes": ["Every transition is moved up by 1.35 eV, which makes the least direct gap 1.96 eV, as in HSE06. The band gap in HSE06 is 1.68 eV, and without phonons nothing is absorbed between the two.", "The transition across r²SCAN's least direct gap, at a point near k = (0, 0.33, 0.5), is weak: its Kane energy 2|p|²/m is 0.08 eV, as a mean over polarisations. No transition at that point up to 3.0 eV higher has a mean Kane energy of 1 eV.", "The polarisations' onsets lie close together: their spread, from where one reaches 1 per μm to where all do, is 0.06 eV.", "Up to 9 eV, the mean ε₂, smoothed, has 5 peaks, of which the lowest in energy and the most prominent are 3.3 at 2.2 eV, 3.6 at 7.3 eV, 4.3 at 7.8 eV and 3.4 at 8.7 eV.", "Light of 589 nm lies above the direct gap, so the index there is the real part of a complex one, which we haven't tested and which can change fast with the wavelength. The mean index doesn't rise from 656 nm to 486, where it is 2.40 and 1.91, so it has no Abbe number.", "Sunlight (AM1.5G) offers 23.0 mA/cm² above the band gap of 1.68 eV, of which a film 500 nm thick on a mirror, with no reflection at its front, absorbs 15.4 by direct transitions. With only the radiative loss of a perfect absorber with that gap, a film's efficiency would be 19.5%. That is as uncertain as the absorption near the edge.", "The shift exceeds the gap that it corrects, so the strength of the absorption near the edge is uncertain. Where that absorption is strong, the index is uncertain too, even at long wavelengths. In a magnet one shift for all transitions is crude, and those within an ion's own shell, which colour many such crystals, are missing. Local fields, which are strong in a molecule or a molecular ion, would lower the index most along its bonds, and can halve the birefringence. r²SCAN misplaces the f levels of La, so the transitions from or to them are unreliable.", "The remaining notes are on the crystal's structure and ground state.", "The magnetic order is undecided, since the lowest states are too close to rank with confidence.", "The gap depends on the order: in r²SCAN and on the same k-points, another state, with opposed spins and no net moment, has a gap that is 0.18 eV wider."]}, "run_times": {"this_property": ["HSE06 single point with band energies (6 atoms, 75 k-points, bands at 8 k-points, spin-polarised): 23 s on 16 vCPUs (AMD EPYC).", "r²SCAN single point with independent-particle optics, 2 runs (6 atoms, 512 k-points, spin-polarised): 99 s (1 k-point for the optics, 26 empty bands) and 26 min (37 empty bands) on 4 vCPUs.", "Together these used 1.9 vCPU-hours."]}}